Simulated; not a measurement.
{"formula": "NaNpVCl6", "space_group": "P-31c", "property": "orbital make-up of the electronic states", "method": {"name": "r²SCAN+U (U = 1 eV on Np and 1 eV on V), with Löwdin's projections of the states", "program": "dft", "known_error": "We haven't tested it with a U on an f shell, and without a U another choice of orbitals often changes a share by 10 to 60% of itself, and typically moves a centre by 0.1 eV, or by 0.3 for an early metal's d and 0.7 for a metal's p."}, "notes": ["The DFT code projects the states on free atoms' orbitals, made orthogonal by Löwdin's method, and our own script averages over energy, so counts and shares are approximate.", "A shell's centre is the mean energy of the middle 80% of its filled states, over all its element's atoms, and its marks are the means around their 10% and 90% points. Its count includes its share of the bonds, so a formally empty shell has one too.", "The U lowers the filled states of the shell that it acts on and raises the empty ones, so these figures depend on its size.", "In reality the 5f states of Np are much changed by spin–orbit coupling and by correlation, which are left out, so their figures are only a rough guide.", "The shares of the highest filled and the lowest empty state are means over any states that are degenerate with them. Those within 0.3 eV can differ, since a flatter band nearby can outweigh that state.", "The rest of the states lies in shells that aren't named, such as most elements' outer s, or in no orbital, as between the atoms. Most metals' empty p shells aren't projected on, so their neighbours' counts and shares take in part of that weight.", "The d shell of Np is wide enough to take in part of the neighbours' states, so its weight in the filled states can be too high.", "The remaining notes are on the crystal's structure and ground state.", "The ground state's moments on neptunium are the spins alone, without the orbital moments that spin–orbit coupling brings. The real moments on neptunium, and their order, may be quite different, or they may vanish.", "In our tests on five chlorides and bromides, the gap in r²SCAN with a U was up to 1.5 eV too narrow.", "r²SCAN+U can choose the wrong magnetic order, or give one to a crystal that really has none."], "caution": "The crystal's structure or ground state is in some doubt; see the notes after the results.", "values": {"filled_shells": {"Np 6d": {"electrons_per_atom": 1.6, "centre_eV": null, "lower_mark_eV": null, "upper_mark_eV": -3.0}, "Np 5f": {"electrons_per_atom": 4.2, "centre_eV": -0.41, "lower_mark_eV": -2.1, "upper_mark_eV": -0.1}, "V 3d": {"electrons_per_atom": 3.6, "centre_eV": -0.96, "lower_mark_eV": -4.0, "upper_mark_eV": 0.0}, "Cl 3p": {"electrons_per_atom": 5.5, "centre_eV": -3.46, "lower_mark_eV": -4.5, "upper_mark_eV": -2.5}}, "shares_within_0.3_eV_of_the_valence_band_top_percent": {"V 3d": 52, "Np 5f": 36, "Cl 3p": 12, "the rest": 1}, "shares_within_0.3_eV_of_the_conduction_band_bottom_percent": {"Np 5f": 94, "Cl 3p": 3, "V 3d": 1, "the rest": 2}, "shares_of_the_highest_filled_state_percent": {"V 3d": 57, "Np 5f": 25, "Cl 3p": 16, "the rest": 1}, "shares_of_the_lowest_empty_state_percent": {"Np 5f": 94, "V 3d": 3, "Cl 3p": 2, "the rest": 2}, "other_spins_edge_below_the_valence_band_top_eV": 2.32, "other_spins_edge_above_the_conduction_band_bottom_eV": 0.73, "top_and_bottom_have_opposite_spins": false}, "structure": {"cell": {"a": 6.692, "c": 12.358}, "sites": [["Na", "2b", 0, 0, 0], ["Np", "2c", "1/3", "2/3", 0.25], ["V", "2d", "2/3", "1/3", 0.25], ["Cl", "12i", 0.0284, 0.3643, 0.6298]], "relaxed_in": "r²SCAN+U (U = 1 eV on Np and 1 eV on V)", "starting_structure": "a calculated one from the Alexandria database"}, "ground_state": {"method": "r²SCAN+U", "program": "dft", "energy_above_hull_meV_per_atom": 50, "magnetic_order": "ferromagnetic", "kind_of_order_is_decided_in_this_method": false}, "notes_on_the_results": {"notes": ["Part of Np 6d lies far down, among the s bands, which pull its lower mark down to −15.6 eV, and can pull its centre too, which comes out at −6.06 eV, so neither is given as a value.", "Energies are from the valence-band top, and states are counted down to −12 eV, or −17 for Np 6d, V 3d and Cl 3p. A shell may have gaps between its marks, so its centre is a mean and needn't be a level. Weight in a distant band can pull a mark far out, and the centre too.", "The remaining notes are on the crystal's structure and ground state.", "The magnetic order is undecided, since the lowest states are too close to rank with confidence.", "The electrons with a U may settle in several states, and this is the lowest that a search found in this cell."]}, "run_times": {"this_property": ["r²SCAN+U single point with density of states (18 atoms, 75 k-points, 500-point k-mesh for the density of states, spin-polarised): 94 s on 16 vCPUs (Intel Xeon)."]}}